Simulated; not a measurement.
{"formula": "Li13Sn5", "space_group": "P-3m1", "property": "surface energy and work function", "of": {"face": "(0 0 0 1)", "terminations": ["Li, with Li at 0.97 Å and Sn at 1.89 Å beneath it as cut", "Li, with Sn at 1.02 Å, Li at 2.04 Å and Li at 2.81 Å beneath it as cut"]}, "method": {"name": "r²SCAN on a slab", "program": "dft", "known_error": "In our r²SCAN tests, work functions were 0.2 eV too low on average and up to 0.7 (37 faces of 16 crystals), and five elements' mean surface energies within 21% of measurement; compounds' are untested."}, "notes": ["The surface stress is rough: in our test on one face of a metal, it went from 0.8 to 1.9 N/m with the mesh and the thickness.", "The cut breaks 36.8 Li–Li (2.85 to 3.28 Å) and 26.3 Li–Sn (2.78 to 3.31 Å) bonds per nm², for the two new faces together.", "The slab's two sides differ, so its energy and stress are their means, and any pair of numbers is in the order of the terminations.", "The slab is bare and stoichiometric. A learned potential (PET-OMat) chose its cut and starting positions, from which r²SCAN relaxed it, with its middle held. A reconstruction may have been missed, and no other thickness was tried.", "The values leave out spin–orbit coupling."], "values": {"mean_surface_energy_J_per_m2": 0.51, "work_function_eV": [2.79, 2.6], "mean_tensile_surface_stress_averaged_over_directions_N_per_m": 0.0, "outer_atoms_move_out_from_slab_middle_A": [{"Li": -0.35}, {"Li": -0.07}]}, "structure": {"cell": {"a": 4.684, "c": 17.044}, "sites": [["Li", "1a", 0, 0, 0], ["Li", "2c", 0, 0, 0.1723], ["Li", "2c", 0, 0, 0.337], ["Li", "2d", "1/3", "2/3", 0.0534], ["Li", "2d", "1/3", "2/3", 0.2171], ["Li", "2d", "1/3", "2/3", 0.3891], ["Li", "2d", "1/3", "2/3", 0.5541], ["Sn", "1b", 0, 0, 0.5], ["Sn", "2d", "1/3", "2/3", 0.7226], ["Sn", "2d", "1/3", "2/3", 0.8913]], "relaxed_in": "r²SCAN", "starting_structure": "a measured one from the Crystallography Open Database", "slab": {"atoms": 18, "thickness_A": 17.0, "surface_cell": {"a": 4.68, "b": 4.68, "gamma": 120.0}}}, "ground_state": {"method": "r²SCAN", "program": "dft", "energy_above_hull_meV_per_atom": 0, "magnetic_order": "none"}, "notes_on_the_results": {"notes": ["Another cut of this face gives 0.55 J/m²."]}, "run_times": {"this_property": ["The learned potential PET-OMat, first guess at the structure, which DFT may not use (18 atoms): 10 s on 4 vCPUs (AMD EPYC).", "The learned potential PET-OMat, screening and relaxations of candidate slabs, 4 runs: from 91 s (at most 112 atoms, 1 face) to 4.8 min (at most 112 atoms, 13 faces) on 16 vCPUs (AMD EPYC), summing to 12 min.", "r²SCAN relaxation in a fixed cell, 7 runs (cell with vacuum): from 10 s (18 atoms, 64 k-points, 4 steps) to 4.3 min (108 atoms, 12 k-points, 6 steps) on 16 vCPUs, summing to 8.9 min.", "r²SCAN single point, 12 runs: from 8 s (18 atoms, 144 k-points, cell with vacuum) to 2.3 min (54 atoms, 48 k-points, cell with vacuum) on 16 vCPUs, summing to 11 min.", "Together these used 8.6 vCPU-hours.", "These runs were for 7 cuts of its faces together."]}}